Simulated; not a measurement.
{"series": "Core levels after adsorption of H on bare Cu", "what_changes": "the face", "about": "These values are gathered from the members' own records, and the series may have further members that aren't given here. A pair of members is compared in the methods that have both. The methods disagree on it if two put it in opposite orders, each by more than any stated margin, and it's otherwise too close to tell if one is within that margin. Signs are counted likewise. A percentage is null where the mean size is within the margin. Agreement between methods doesn't show that they're right.", "quantities": [{"quantity": "shift from the substrate's own line, of a surface atom that the species has changed, in eV", "methods_and_checks": ["Plane-wave PAW DFT in VASP 6.6.1, as the difference of total energies with and without a core hole, corrected on a surface for the hole's periodic images. Each functional takes the same structure, which r²SCAN+rVV10 in our DFT code relaxed, mostly from a learned potential's proposal. Each element's binding energies are tied to one measured line, so the functionals' agreement on their size shows little, and it's their changes between members that test them. The runs have a frozen core, and on our test molecules r²SCAN's 2p shifts of Al, Si, P and S were on average 6 to 7% larger than all-electron PySCF's, by up to 0.6 eV, and some metals' were off by as large a share or more. A small shift whose initial- and final-state parts nearly cancel can be off by a larger one. A member with unlike atoms of an element gives the sort that its note names. Unless the quantity names an element, that atom can be of another element from one member to the next, as the one that binds comes first. Outside metals each face has its own zero, its vacuum level, so a change of binding energy between faces includes that of their potentials, and spectra wouldn't show it as it stands. Members can differ in their site and coverage, and their own records have the known errors."], "members": [{"member": "bare Cu(111)", "note": "2p3/2 of surface Cu bonded to H and 9 Cu", "r²SCAN": -0.11, "RPBE": -0.1, "PBEsol": -0.1}, {"member": "bare Cu(100)", "note": "2p3/2 of surface Cu bonded to H and 8 Cu", "r²SCAN": -0.2, "RPBE": -0.2, "PBEsol": -0.21}], "agreement": {"margin": 0.1, "all methods": {"on_each_member's_sign": {"agree": 1, "disagree": 0, "too_close_to_tell": 1}, "on_each_pair's_order": {"agree": 0, "disagree": 0, "too_close_to_tell": 1}}, "RPBE against r²SCAN": {"on_each_member's_sign": {"agree": 1, "disagree": 0, "too_close_to_tell": 1}, "on_each_pair's_order": {"agree": 0, "disagree": 0, "too_close_to_tell": 1}, "mean_difference": 0.005, "mean_absolute_difference_as_percent_of_the_mean_size": 3.2, "mean_absolute_difference_in_changes_between_members_as_percent_of_their_mean_size": null}, "PBEsol against r²SCAN": {"on_each_member's_sign": {"agree": 1, "disagree": 0, "too_close_to_tell": 1}, "on_each_pair's_order": {"agree": 0, "disagree": 0, "too_close_to_tell": 1}, "mean_difference": 0.0, "mean_absolute_difference_as_percent_of_the_mean_size": 6.5, "mean_absolute_difference_in_changes_between_members_as_percent_of_their_mean_size": null}}}]}